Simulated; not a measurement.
{"formula": "CuHg(SeO3)2", "space_group": "P2_1/c", "property": "each d shell's own U and V, and the gap and moments with them", "method": {"name": "linear response for U and V, starting from the crystal as relaxed in r²SCAN", "program": "dft", "settings": {"element": "Cu"}, "run_in": "PBEsol+U+V", "as_run": ["The DFT code calculated U and V by linear response in PBEsol, in the ground state's magnetic order and with no atom moved, and repeated that until they were self-consistent."], "by_quantity": ["band gap, spin moment of Cu: PBEsol with its own U and V"], "in_general": "U, the repulsion within a d shell, and V, that with the ligands' p shells, come from their occupations' response to shifted levels, self-consistently in PBEsol, on the ground state's structure and magnetic order. A U belongs to its functional and orbitals, here the 2+ ions'. Gaps missed measured ones by 0.7 eV on average. A 3d oxide's valence top can be falsely O p, as in LiCoO₂. The DFT code calculates the states, their responses and each U and V. Our own scripts take means, gaps and orbitals' shares from its outputs, and the middle of any V that it gives only as a range.", "caveats": ["U and V are calculated, but the orbitals on which they act were chosen here partly for giving gaps nearer to some measured ones, perhaps including this crystal's."]}, "notes": ["The DFT code calculated U and V by linear response in PBEsol, in the ground state's magnetic order and with no atom moved, and repeated that until they were self-consistent."], "structure": {"cell": {"a": 7.568, "b": 10.494, "c": 7.494, "beta": 94.72}, "sites": [["Cu", "4e", 0.1837, 0.0845, 0.4796], ["Hg", "4e", 0.2402, 0.0576, 0.0111], ["Se", "4e", 0.0673, 0.7188, 0.7452], ["Se", "4e", 0.4487, 0.6051, 0.1876], ["O", "4e", 0.0376, 0.6215, 0.922], ["O", "4e", 0.0458, 0.6132, 0.5692], ["O", "4e", 0.1356, 0.2087, 0.285], ["O", "4e", 0.2895, 0.0111, 0.7033], ["O", "4e", 0.367, 0.014, 0.3427], ["O", "4e", 0.4916, 0.6358, 0.4102]], "relaxed_in": "r²SCAN", "starting_structure": "a measured one from the Crystallography Open Database"}, "values": {"mean_U_by_linear_response_in_eV": 9.6, "mean_V_to_the_ligands_by_linear_response_in_eV": 1.11, "band_gap_by_PBEsol+U+V_in_eV": 2.76, "largest_moment_of_an_atom_by_PBEsol+U+V_in_μB": 0.73, "d_share_of_the_valence-band_top_by_PBEsol+U+V_in_%": 3}, "notes_on_the_results": {"notes": ["U: Cu 9.60 eV. V: Cu–O 1.39 eV at 1.92 Å and 0.58 eV at 2.45 Å, with 1.13 to 1.24 eV at lengths between.", "Raising the d levels of one Cu atom drives electrons out of its shell at 0.0709 per eV with the potential held, and at 0.0435 once the other electrons have responded. U is roughly the difference of those two rates' reciprocals.", "Occupations of the natural d orbitals, out of 1: Cu, 9.21 electrons, majority 0.99 × 5 and minority 0.99 × 4, 0.27.", "Band gap: U and V give 2.76 eV, the same U alone gives 2.74 eV, and plain PBEsol gives 0.81 eV.", "Moments within atomic spheres, with U and V, with the same U alone and with neither, in turn: Cu 0.73, 0.77 and 0.59 μB.", "Within 0.3 eV of the k-mesh's band edges, the valence band is 78% O p, 5% Se p and 3% Cu d, and the conduction band 25% O p, 12% Cu d, 9% Se p and 54% other orbitals. Here d is counted on the 2+ ions' orbitals, and the other orbitals are all the rest, such as s bands and the other cations' empty shells. So large a U sinks the filled d levels too far: the top came out mostly O p even in oxides whose real top is a 3d shell's, such as LiCoO₂, so this can't show whether the real top is d or p."]}, "run_times": {"this_calculation": ["PBEsol+U+V self-consistent Hubbard parameters by DFPT with ground states and bands (80 atoms, 2 k-points, 2-point q-mesh, spin-polarised): 56 min on 60 vCPUs (AMD EPYC)."]}}